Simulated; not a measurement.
{"formula": "SrBi2Nb2O9", "space_group": "Cmc2_1", "property": "point defect", "of": {"defect": "Sn on Bi's site"}, "method": {"name": "HSE06 supercell at one k-point, with the atoms held where r²SCAN left them after a search in PBEsol, and corrected for its size", "program": "VASP 6.6.1, with our DFT code for the band gap and the permittivities, and pydefect 0.10.1 for the correction"}, "notes": ["Charges from +1 to −1 were calculated, in a supercell of 112 atoms whose images lie 11.2 Å apart. There, at one mean-value k-point, away from Γ, VASP relaxed eight defect structures with PBEsol, and then, with r²SCAN, the best at each charge that the defect held. A relaxation stops, often at its first step in the second functional, once it is predicted to gain under 4 meV more in the first or 8 meV in the second, and that gain is counted. One that runs out of steps may have up to 50 meV left. The size correction (after Kumagai and Oba) uses a static permittivity of 49 to 185 by axis.", "Only the nearest neighbours are listed, so longer bonds may be left out.", "In such a compound of Bi and Nb, HSE06's gap may be too wide as well as too narrow, and the levels' depths err with it."], "structure": {"cell": {"a": 24.981, "b": 5.573, "c": 5.591}, "sites": [["Sr", "4a", 0, 0.25, 0], ["Bi", "8b", 0.1998, 0.2188, 0.078], ["Nb", "8b", 0.0835, 0.2504, 0.4966], ["O", "4a", 0, 0.297, 0.4636], ["O", "8b", 0.0675, 0.0188, 0.7378], ["O", "8b", 0.0847, 0.4754, 0.1987], ["O", "8b", 0.1567, 0.1833, 0.4613], ["O", "8b", 0.2501, 0.479, 0.2829]], "relaxed_in": "r²SCAN", "starting_structure": "a calculated one from the Materials Project"}, "values": {"host_band_gap_eV": 3.64, "stable_charges": [1, -1], "transition_levels": [{"charges": "+1/-1", "above_valence_band_eV": 2.46, "below_conduction_band_eV": 1.17}]}, "ground_state": {"method": "r²SCAN", "program": "our DFT code", "energy_above_hull_meV_per_atom": 0, "magnetic_order": "none"}, "notes_on_the_results": {"notes": ["VASP then ran HSE06 on three of the defect's structures and on the perfect cell, with the atoms held. Those are the states that were stable in r²SCAN or might become so, and the hybrid hasn't tested any other charge. The valence-band top is the perfect cell's highest level, moved by r²SCAN's step from its k-point to the true top, and the gap of 3.6 eV is HSE06's by our DFT code. These values leave out spin–orbit coupling, which widens the ground state's gap by 0.02 eV.", "As the Fermi level rises through the gap, the defect's charge goes from +1 to −1. (+1/−1) lies 2.46 eV above the valence-band top and 1.17 eV below the conduction-band bottom. It takes more than one electron at once (negative U), and there the charge 0 lies 0.24 eV higher.", "Counting from the valence-band top, the study from r²SCAN's energies, in the same gap, has (+1/−1) at 2.47 eV.", "At a charge of −1, it has 6 O at 2.21 to 2.72 Å, where Bi had 6 O at 2.16 to 2.67 Å. At a charge of +1, it has 6 O at 2.04 to 2.32 Å, where Bi had 5 O at 2.16 to 2.57 Å, and lies 0.3 Å off the site.", "The remaining notes are on the crystal's structure and ground state.", "Without spin–orbit coupling, a wide gap in r²SCAN of an oxide of Bi is typically within about 10% of the measured edge of absorption."], "on_the_method": {"known_error": "Twenty donors' levels were 0.13 eV from measured ones on average, but the eight deeper than 0.1 eV were 0.3 off and the worst 1.2."}}, "run_times": {"this_property": ["Our DFT code, r²SCAN single point (28 atoms, 36 k-points): 16 s on 4 vCPUs (Intel Xeon 6975P-C).", "Our DFT code, HSE06 single point (28 atoms, 36 k-points): 2.2 min on 16 vCPUs (AMD EPYC).", "Our DFT code, HSE06 single point with band energies (28 atoms, 36 k-points, bands at 1 k-point): 3.3 min on 16 vCPUs (AMD EPYC).", "Our DFT code, r²SCAN single point with band energies (28 atoms, 72 k-points, bands at 4 k-points): 15 s on 16 vCPUs (AMD EPYC).", "Our DFT code, r²SCAN DFPT Γ-point phonons, permittivity and Born charges with their ground state (28 atoms, 48 k-points, further k-points of its own for the field's response): 3.0 min on 16 vCPUs (AMD EPYC).", "pydefect, finite-size charge corrections, 9 runs: 2 to 3 s each on 4 vCPUs (AMD EPYC), summing to 26 s.", "Its runs, timed or not, include those on the perfect crystal, and the semilocal search for the defect's structures."]}}